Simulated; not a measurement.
{"formula": "KZn2Br5", "space_group": "P2_1/m", "property": "spin–orbit splittings at the band edges", "method": {"name": "r²SCAN with spin–orbit coupling", "program": "dft", "known_error": "In our tests on 11 semiconductors with no atom heavier than tellurium, r²SCAN's split-off energies were typically 5% under the measured ones (in Carrier and Wei, arXiv:cond-mat/0403409), while its gaps are usually too narrow, and its spin splittings have had only one test against measurement (Sakano et al., arXiv:1205.3005)."}, "notes": ["The bands, and so the gap, were made self-consistent with spin–orbit coupling, with no atom moved.", "The crystal has an inversion, which with time reversal keeps every level twofold, so no band's spins are split.", "Coordinates of k are in the reciprocal axes of the conventional cell.", "The remaining notes are on the crystal's structure and ground state.", "The gap of a halide in r²SCAN+rVV10 is typically 25 to 35% too narrow, by our tests."], "caution": "The crystal's structure or ground state is in some doubt; see the notes after the results.", "values": {"r²SCAN_gap_without_the_coupling_eV": 3.71, "r²SCAN_gap_with_the_coupling_eV": 3.69, "valence_top_at": "near k = (0.33, 0, −0.04)", "conduction_bottom_at": "Γ", "valence_spin_splitting_meV": 0, "valence_spin_splitting_coefficient_α_eV_Å": 0, "conduction_spin_splitting_meV": 0, "conduction_spin_splitting_coefficient_α_eV_Å": 0}, "structure": {"cell": {"a": 6.827, "b": 11.485, "c": 7.824, "beta": 127.28}, "sites": [["K", "2e", 0.3201, 0.25, 0.2828], ["Zn", "4f", 0.4746, 0.5872, 0.1513], ["Br", "2e", 0.2372, 0.25, 0.6928], ["Br", "4f", 0.221, 0.5828, 0.2552], ["Br", "4f", 0.2803, 0.5899, 0.765]], "relaxed_in": "r²SCAN+rVV10", "starting_structure": "a calculated one from the Alexandria database"}, "ground_state": {"method": "r²SCAN+rVV10", "program": "dft", "energy_above_hull_meV_per_atom": 36, "magnetic_order": "none"}, "notes_on_the_results": {"notes": ["Without the coupling, neither edge is a threefold level that lies clear of the other bands, so no split-off energy is given.", "The remaining notes are on the crystal's structure and ground state.", "The crystal's relaxation moved far from the starting structure.", "The crystal's strongest bonds, judged by their lengths, formed layers before its relaxation, and now form a three-dimensional network."]}, "run_times": {"this_property": ["r²SCAN single point (16 atoms, 18 k-points): 15 s on 4 vCPUs (Intel Xeon).", "r²SCAN single point (16 atoms, 90 k-points): 18 s on 16 vCPUs (Intel Xeon).", "r²SCAN single point with band energies (16 atoms, 18 k-points, bands at 81 k-points): 12 s on 16 vCPUs (Intel Xeon).", "r²SCAN single point with band energies (16 atoms, 18 k-points, bands at 15 k-points): 21 s on 4 vCPUs (Intel Xeon).", "r²SCAN+SOC single point with band energies (16 atoms, 18 k-points, with a search for the band edges over many further k-points): 22 s on 16 vCPUs (Intel Xeon).", "Together these used 16 vCPU-minutes."]}}